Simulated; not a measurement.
{"property": "core-level binding energies and their shifts (XPS)", "surface": "Ir(111), with a quarter layer of O in fcc hollows (2×2)", "species": "SiMe2Cl2 (dichlorodimethylsilane), after a reaction on the surface. It is split into C2H6ClSi (bonded to the surface's Ir and O) and Cl (bonded to the surface's Ir). Within the adsorbate 1 Si–Cl bond opened. Within the slab 2 Ir–O bonds opened.", "structure_from": "r²SCAN+rVV10 in our DFT code relaxed it, after a search with a learned potential. That search was for the whole adsorbate and met this product on the way, so other products may lie lower, and the barrier to it wasn't calculated. In that functional it lies at -2.04 eV from the clean slab and the free adsorbate.", "series": ["Core levels of the products of the adsorption of the methylchlorosilanes on Ir(111), with a quarter layer of O in fcc hollows (2×2), changing the number of Cl"], "slab": "The slab was cut from the bulk crystal, with 4 atomic layers. The lowest 2 are held at the bulk's places. Here its cell has 64 Ir, 4 O, Si, 2 C, 6 H and 2 Cl in all, on 1.02 nm², which makes 0.98 of the added species per nm².", "definition": "A binding energy is the energy that takes one electron out of that atom's core shell, with the other electrons relaxed and the nuclei held, as in the main line of an X-ray photoelectron spectrum (XPS). It counts from the Fermi level. For a shift from a gas, the clean face's work function is added. A shift is this line less the other, so that a positive one is a higher binding energy. Its initial-state part is the change in the depth of the shell's Kohn–Sham level without a hole, and its final-state part is the rest, which is negative where the hole is better screened. Satellites, multiplets and vibrations are left out.", "method": "Plane-wave PAW DFT in VASP 6.6.1, in r²SCAN, RPBE and PBEsol, all on that one structure, with a cutoff of 450 eV, real-space projectors, Gaussian smearing of 0.15 eV, a shifted 3×3 mesh, and the Coulomb kernel cut off across the vacuum. The PAW files are Ir, O, Si_GW, C, H and Cl_GW. Each energy is the difference of two self-consistent total energies, with and without the hole (ΔSCF). The hole is spherical and has no spin, and the rest of the core is frozen. The runs have no spin. The electron goes to the Fermi level. Our own classical correction, for a charge and its mirror image with the calculated dipole, takes out the repulsion of the hole's periodic images. Charges are Bader's, from critic2, and count the hole's own. They're only a rough guide to a shift, since a hole makes its atom's basin swell, and the border between two atoms of one element moves easily. So a species' gain of Bader electrons overstates what the hole draws from the slab, most of all where its atom is bonded to the surface. A bond here is a distance within about 0.4 Å of the sum of two covalent radii. For H that is 0.3 Å, so a line's fragment may be named without an H that bridges to the surface.", "scale": "The calculation gives only differences, so each functional is made to match one measured line of each element, which no shift depends on: Si 2p3/2 at 107.1 eV in SiH4 gas (our estimate from the 107.3 eV that Ozaki et al., 2016 give for Si 2p, which we take for the doublet's centre); Cl 2p3/2 at 207.39 eV in HCl gas (as given by Beach, 1985); C 1s at 290.84 eV in CH4 gas (as given by Wang and Chong, 2025); Ir 4f7/2 at 60.8 eV from the Fermi level in iridium (as given by the X-Ray Data Booklet); O 1s at 539.9 eV in H2O gas (as given by Ozaki et al., 2016).", "known_errors": "Our lab check was on faces of metals, clean and with atoms or small molecules. r²SCAN missed 19 measured shifts of the substrate's own top atoms by 0.07 eV on average, or 20% of their mean size (RPBE by 0.06 eV and PBEsol by 0.06 eV), and by 0.1 at most, and had the right sign in 15 of the 15 of 0.2 eV or more. It missed 34 binding energies by 0.20 eV on average, or 0.05% (RPBE by 0.26 eV and PBEsol by 0.27 eV), and by 0.7 at most. In a change of those from one species or surface to another it missed by 0.29 eV, or 23% of the changes' mean size. That met our own marks. It had no case like this one, with such a species on this sort of substrate, so these values' errors may be larger. On the molecules by which we chose the PAW files, r²SCAN's shifts differed on average from those of all-electron PySCF, whose whole core relaxes, by 0.18 eV for Si (7%; 6 molecules; 0.11 eV in the final-state part alone), 0.09 eV for Cl (3%; 7 molecules; 0.03 eV in the final-state part alone), 0.05 eV for C (1%; 10 molecules; 0.03 eV in the final-state part alone) and 0.03 eV for O (2%; 8 molecules; 0.05 eV in the final-state part alone). No all-electron calculation has tested the frozen core of Ir. In tests on Al, Cu or Ru, a line moved by 0.02 eV on average and 0.07 at most with the holes twice as far apart, at the same coverage (6 holes, in PBEsol); by 0.01 eV on average and 0.02 at most with a finer k-mesh (6 holes, in PBEsol); by 0.04 eV on average and 0.14 at most with a cutoff of 600 eV and exact projectors (6 holes, in r²SCAN). At the top of a tall species the holes' distance moved one by 0.11 eV. No thicker slab of a metal was tested. No shift of a surface species from a free molecule was checked against measurements, and such a one also has the error of the face's vacuum level. The lines are for this coverage, and include the field of the species in the other cells. In three PBEsol tests outside metals, a quarter of the coverage moved a line by 0.14 to 0.37 eV, or 14 to 27% of the species' change to the vacuum level. A line also depends on its structure: bonds 0.02 Å shorter moved one molecule's Hf 4f by 0.22 eV.", "substrate": {"about": "Its own lines are of a hole in a supercell of 64 atoms of the bulk crystal, at the slab's calculated lattice. The scales' crystals have lattices of their own, so even a pure metal's line can differ a little from the one that sets its scale.", "binding_energy_eV": {"Ir 4f7/2": {"r²SCAN": 60.81, "RPBE": 60.81, "PBEsol": 60.81}}, "clean_face's_work_function_eV": {"r²SCAN": 5.71, "RPBE": 5.47, "PBEsol": 5.73}, "work_function_with_the_species_in_r²SCAN_eV": 4.9}, "lines": [{"line": "Si 2p3/2", "atom": "Si1", "which_is": "Si in C2H6ClSi, bonded to 2 C and Cl, and to O of the surface", "atoms_like_it_with_itself": 1, "bond_lengths_ang": {"C": [1.85, 1.85], "Cl": [2.19], "surface O": [1.6]}, "height_over_the_clean_face's_outermost_heavy_atom_ang": 2.0, "binding_energy_eV": {"r²SCAN": 100.65, "RPBE": 100.66, "PBEsol": 100.62}, "shifts": [{"from": "free SiMe2Cl2's Si bonded to 2 C and 2 Cl", "eV": {"r²SCAN": -1.7, "RPBE": -1.77, "PBEsol": -1.62}, "initial-state_part_in_r²SCAN_eV": 0.18, "final-state_part_in_r²SCAN_eV": -1.88}], "in_r²SCAN": {"bader_charge_without_and_with_the_hole_e": [2.89, 2.34], "species'_gain_of_bader_electrons_with_the_hole": 0.6, "correction_for_the_hole's_images_already_included_eV": -0.1}}, {"line": "Cl 2p3/2", "atom": "Cl2", "which_is": "Cl, bonded to 2 Ir of the surface", "atoms_like_it_with_itself": 1, "bond_lengths_ang": {"surface Ir": [2.44, 2.45]}, "height_over_the_clean_face's_outermost_heavy_atom_ang": 0.8, "binding_energy_eV": {"r²SCAN": 198.14, "RPBE": 198.24, "PBEsol": 198.29}, "shifts": [{"from": "free SiMe2Cl2's Cl bonded to Si", "eV": {"r²SCAN": -1.97, "RPBE": -2.03, "PBEsol": -1.79}, "initial-state_part_in_r²SCAN_eV": 1.59, "final-state_part_in_r²SCAN_eV": -3.56}], "in_r²SCAN": {"bader_charge_without_and_with_the_hole_e": [-0.38, 0.03], "species'_gain_of_bader_electrons_with_the_hole": 0.62, "correction_for_the_hole's_images_already_included_eV": -0.01}}, {"line": "C 1s", "atom": "C3", "which_is": "C in C2H6ClSi, bonded to 3 H and Si", "atoms_like_it_with_itself": 2, "bond_lengths_ang": {"H": [1.09, 1.09, 1.09], "Si": [1.85]}, "height_over_the_clean_face's_outermost_heavy_atom_ang": 2.5, "binding_energy_eV": {"r²SCAN": 283.58, "RPBE": 283.73, "PBEsol": 283.66}, "shifts": [{"from": "free SiMe2Cl2's C bonded to 3 H and Si", "eV": {"r²SCAN": -1.23, "RPBE": -1.28, "PBEsol": -1.17}, "initial-state_part_in_r²SCAN_eV": 0.46, "final-state_part_in_r²SCAN_eV": -1.69}], "in_r²SCAN": {"bader_charge_without_and_with_the_hole_e": [-0.77, -1.42], "species'_gain_of_bader_electrons_with_the_hole": 0.35, "range_of_the_like_atoms'_initial-state_shifts_from_this_one_eV": [0.0, 0.1], "correction_for_the_hole's_images_already_included_eV": -0.19}}, {"line": "Cl 2p3/2", "atom": "Cl4", "which_is": "Cl in C2H6ClSi, bonded to Si, and to Ir of the surface", "atoms_like_it_with_itself": 1, "bond_lengths_ang": {"Si": [2.19], "surface Ir": [2.48]}, "height_over_the_clean_face's_outermost_heavy_atom_ang": 1.3, "binding_energy_eV": {"r²SCAN": 199.0, "RPBE": 199.05, "PBEsol": 199.04}, "shifts": [{"from": "free SiMe2Cl2's Cl bonded to Si", "eV": {"r²SCAN": -1.11, "RPBE": -1.22, "PBEsol": -1.04}, "initial-state_part_in_r²SCAN_eV": 1.61, "final-state_part_in_r²SCAN_eV": -2.72}], "in_r²SCAN": {"bader_charge_without_and_with_the_hole_e": [-0.63, -0.05], "species'_gain_of_bader_electrons_with_the_hole": 0.46, "correction_for_the_hole's_images_already_included_eV": -0.05}}, {"line": "Ir 4f7/2", "atom": "Ir5", "which_is": "surface Ir bonded to 9 Ir, and to Cl of the species", "atoms_like_it_with_itself": 3, "bond_lengths_ang": {"Ir": "2.67 to 2.75", "species Cl": [2.48]}, "height_over_the_clean_face's_outermost_heavy_atom_ang": -1.2, "binding_energy_eV": {"r²SCAN": 60.43, "RPBE": 60.43, "PBEsol": 60.45}, "shifts": [{"from": "the substrate's own line", "eV": {"r²SCAN": -0.38, "RPBE": -0.38, "PBEsol": -0.36}, "initial-state_part_in_r²SCAN_eV": -0.42, "final-state_part_in_r²SCAN_eV": 0.04}], "in_r²SCAN": {"bader_charge_without_and_with_the_hole_e": [0.07, -0.09], "range_of_the_like_atoms'_initial-state_shifts_from_this_one_eV": [-0.03, 0.15], "correction_for_the_hole's_images_already_included_eV": 0.0}}, {"line": "O 1s", "atom": "O6", "which_is": "surface O bonded to Ir, and to Si of the species", "atoms_like_it_with_itself": 1, "bond_lengths_ang": {"Ir": [2.01], "species Si": [1.6]}, "height_over_the_clean_face's_outermost_heavy_atom_ang": 0.8, "binding_energy_eV": {"r²SCAN": 529.51, "RPBE": 529.58, "PBEsol": 529.74}, "in_r²SCAN": {"bader_charge_without_and_with_the_hole_e": [-1.33, -0.84], "correction_for_the_hole's_images_already_included_eV": -0.03}}], "agreement_of_the_functionals": {"shifts_whose_sign_they_agree_on": 5, "shifts_whose_sign_they_disagree_on": 0, "their_mean_span": "0.14 eV, or 11% of the shifts' mean size"}, "clean_face's_top_atoms'_binding_energies_in_r²SCAN_eV": ["O bonded to 3 Ir, 0.0 Å deep: 530.22", "Ir bonded to O and 9 Ir, 1.2 Å deep: 60.71", "Ir bonded to 9 Ir, 1.3 Å deep: 60.08", "Ir bonded to 12 Ir, 3.4 Å deep: 60.88"], "structure": {"about": "In Å, with z along the outward normal. The atoms with lines are numbered, and the rest of the species and the slab's nearest atoms follow.", "cell_ang": [[10.844, 0.0, 0.0], [-5.422, 9.391, 0.0], [0.0, 0.0, 23.0]], "atoms": ["Si1 0.00 0.00 0.00", "Cl2 -3.28 -1.99 -1.18", "C3 1.60 0.79 0.47", "Cl4 -1.30 1.62 -0.70", "Ir5 -1.25 1.52 -3.17", "O6 0.06 -1.05 -1.20", "H 1.46 1.51 1.28", "H 2.28 0.00 0.82", "H 2.09 1.29 -0.36", "C -0.91 -0.68 1.46", "H -0.34 -1.51 1.88", "H -1.89 -1.06 1.17", "H -1.04 0.08 2.23", "Ir 0.13 -0.83 -3.20", "Ir -3.93 -3.17 -3.22", "Ir -2.63 -0.83 -3.23", "O 1.44 3.11 -1.93", "Ir -1.26 -0.04 -5.34", "Ir -2.60 2.30 -5.41", "Ir 0.09 2.31 -5.41", "Ir -2.57 3.92 -3.18", "Ir 0.05 3.92 -3.18", "Ir 1.49 1.52 -3.21", "Ir -4.00 1.50 -3.20", "Ir -5.35 -0.76 -3.23", "Ir -1.23 -3.22 -3.28", "Ir 1.44 -3.17 -3.26", "O -3.95 3.11 -1.94", "Ir 2.80 -0.80 -3.20", "O 4.16 -1.62 -1.93", "Ir -6.68 1.54 -3.25"]}, "run_times": ["the ground state of a slab in VASP, in PBEsol and then RPBE and then r²SCAN (79 atoms): 1,729 s on 16 vCPUs (AMD EPYC).", "a core hole of a slab in VASP, in PBEsol and then RPBE and then r²SCAN, 6 runs (79 atoms): 1,692 to 2,869 s each on 16 vCPUs (AMD EPYC, Intel Xeon)."]}